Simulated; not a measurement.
{"film": "Co", "face": "Co(0001)", "precursor": "Co(iPr-amd)2", "co_reactants": ["AlH3(N(CH3)3)"], "abbreviations": {"HiPr-amd": "N,N'-diisopropylacetamidine, C8H18N2", "iPr-amd": "N,N'-diisopropylacetamidinate, C8H17N2"}, "about": "A calculated cycle of thermal atomic layer deposition (ALD), in growth on one face of the film itself, so it says nothing of nucleation on another material. Its values are calculated, and use a measurement only where they say so. The precursor and the process may never have been tried, and volatility wasn't calculated. * marks an adsorbed species, (g) a gas and (s) a solid. Formulas show which atoms are joined, and no multiple bonds.", "caveat": "In rev-vdW-DF2's tests of this slab with Cl, CO and an adatom, a finer k-mesh than the energies' moved an energy of adsorption by up to 0.02 eV (1.2%), a wider cell (where the site was the same) by 0.01 eV (0.7%), and more held layers by 0.02 eV (0.9%), where the percentages are of those energies' mean size. r²SCAN+rVV10 makes the clean slab a stronger magnet than rev-vdW-DF2 does (1.80 μB an atom against 1.67), and can stand apart on it: counted from CH₄ and H₂, it puts a C atom 0.67 eV higher, against at most 0.13 on the pure metals without spin.", "series": ["Thermal ALD on Co(0001) with AlH3(N(CH3)3), in which the metal's precursor changes", "Thermal ALD on Co(0001) from Co(iPr-amd)2, in which the co-reactant changes", "Thermal ALD from Co(iPr-amd)2 and AlH3(N(CH3)3), in which the film or its face changes"], "conditions": "Co(iPr-amd)2 at 10 Pa for 2 s, then AlH3(N(CH3)3) at 100 Pa for 10 s, each followed by 5 s in vacuum.", "method": {"slab": "The slab was cut from the crystal at rev-vdW-DF2's lattice (a = 2.478, c = 4.003 Å), and is 6.0 Å thick, with its lowest 50% of atoms held. It's a magnet in rev-vdW-DF2, with up to 1.7 μB on an atom, and the learned potentials that proposed its structures take no spin.", "dft": "Plane-wave PAW DFT in our DFT code. Each adsorbed fragment and each step was calculated alone on a slab about 11 to 14 Å wide. Learned potentials proposed poses and paths, and rev-vdW-DF2 gave the structures and the adsorbates' harmonic vibrations. r²SCAN+rVV10, optB88-vdW and RPBE are single points on those. optB88-vdW is close kin to rev-vdW-DF2, so their agreement shows little. RPBE has no dispersion, and can leave a molecule unbound on those structures, which acts as a false barrier to its landing, so its kinetics means little for bulky precursors.", "network": "The steps were listed by rule: the loss of each ligand, the scissions of small fragments, chosen transfers of H and of ligands, and the ways to volatile products. A step outside that list may be faster. A metal complex or silane that any of our cycles doses is taken only in the pose in which it lands, even where a step makes it on the face. Some have a form that is lower by 0.2 to about 2 eV, so such a step can be far too slow. A larger ligand breaks down only by the one or two routes that a rough search with the learned potential PET-MAD found easiest, and takes H in one order. That choice matters: for one Ru precursor, adding other cycles' carbon fragments cut the growth 7 to 600 times, and the precursor's own deposition thousands of times. The co-reactant by itself runs on all this cycle's steps, which depend on the precursor's ligands, so its own deposit, and whether growth counts as self-limited, can differ greatly between cycles on one face.", "rates": "Harmonic transition-state theory, on the adsorbates' own modes less a saddle's lowest, with those under 50 cm⁻¹ raised to that, and ideal gases with their full entropy. There's no tunnelling, and equivalent paths count once. Diffusion and a molecule's landing in its adsorbed state are assumed to have no barrier. An atom joins or leaves a solid, with no barrier, as a bare adatom. On a flat face a lone one usually lies well above the solid, so the last ligand may leave more easily at a real step or island. A metal atom can also do so with one of the face's O, as at a kink, and in a further run with one halogen. Either can give etching, which may or may not be real. Where DFT's layers of a compound film's own elements, or of Al or Zn, gather into islands, atoms also pass straight between those and the solids, which can speed etching as well as growth, though a step's values are a lone adatom's. Other atoms first have to leave theirs.", "simulation": "Our own mean-field rate equations, with 15 sites a nm² and nothing fitted to measurements, ran from the clean face for up to 100 cycles. Residues can go on building up for thousands, so even a growth that isn't marked as still changing may later fall, or stop. By-products never return, one with a metal, Si or B but no C or H leaves no faster than its vapour pressure in that functional allows (where it isn't also a reactant, and the calculated solids and 100 Pa of O2 can make it up; RPBE's is often many powers of ten above the others', and can give false etching), and the face keeps its structure. In a cycle, residues stay on top and block the face, and a solid that their chemical potentials favour is only noted. The precursor was also run by itself, on the steps that all its cycles on this face share, and once more with its metal's carbides, nitrides, oxides and phosphides free to grow and one atomic layer of the film within reach. Any carbon of its own can also become graphite, with no barrier, in a third such run, and in no other. In those three its own O, and its N except on a nitride, are crowded as its other fragments are. No other solid has a surface of its own, so the model can miss the growth of an oxide that ends a real window. The cycles ended sooner only where they repeated exactly, or were very slow to integrate. Any others are marked as still changing if their deposit varied by over 5% plus 0.005 atoms a nm² in the last 30, unless they swing. A swing's mean can depend on the time steps. Bare foreign adatoms that are under 1e-20 a site name no solid, unless the face also holds islands of them, or bare carbon chains.", "crowding": "A fragment's binding weakens as in DFT's layers of it, or of one with the same two or more atoms other than H, and steeply beyond the densest, which a small cell can make too sharp for a large ligand. Any other, and NH3, is raised by the layer's spreading pressure times its van der Waals footprint, and if it's volatile by at most its binding. Any attraction in DFT's layers is left out, unless single atoms gather into islands. A gas with a calculated vapour pressure counts as volatile above 1e-4 Pa, a sharp switch that can itself start or stop the growth. Only this cycle's own layers lend their curves, so another cycle on this face may crowd the same fragment differently. A molecule that may lie on top of the layer takes almost no room, so one that evaporates slowly can pile up past a layer. A metal complex's saddle is raised as its reactants are, and any other by the mean of its two sides. There are no hydrogen bonds between unlike species, so NH3 and H2O are hindered too much. In 5678 of our rev-vdW-DF2 calculations of a fragment or a saddle in a layer of another, made after this rule was chosen, the mean rise was 0.52 eV, and 0.80 eV by this rule, whose mean error was 0.50 eV (77% of the rises' mean size). 40% of those layers were of O, CO, Cl or F, and 75% on pure metals. A full layer can jam, since a step's products need their whole size in it, which can give a false lack of growth. Growth can be very sensitive to those sizes: making one residue 7% smaller cut one cycle's a hundredfold, and giving fragments that differ only in H their own sizes, in place of one, moved some onsets by over 200 K, in several functionals alike. The model also assumes that H crowds only H, that bare metal atoms crowd only each other, that a co-reactant's own O, N, halogen, Si, B, Al or Zn species crowd only each other (but for O beside a halide or oxide precursor), and that all the rest crowd each other. In DFT's layers those groups do crowd each other. The assumption stands in for a real layer's defects and for reactions on top of it, so the groups' amounts can add up to more than a real face holds. One further run has a single group. Where a layer was calculated in two cells, and its lone fragment binds more strongly in the wider one than in the narrower, that gain is left out, as is any smaller repulsion. Once off its Al, the alane's amine is crowded with the precursor's residues, on its own layer's curve, but is raised by at most its binding."}, "checks_against_measurements": ["This model missed our pass mark against published processes (70% of each outcome right, and temperatures within 50 K, better than guessing their median and 75% in order). So did an earlier version, whose cases guided its changes. It ran at its own doses, on flat faces, and is fitted to no case, but wasn't built blind to any. Growth counted, self-limited or not, at any temperature that the paper tried, unless one foreign solid stayed favoured. The figures are rev-vdW-DF2's. Its new cases are too few for a pass. Of 6 processes that grew the metal, it grew it in 3, but all of those are just old cases with one more dose. In 6 that grew an oxide or a nitride, it grew no metal, but nothing else either. For 7 precursors, its temperatures of decomposition were a mean 219 K from the published ones (42% of the absolute temperature; +162 K with its sign), or 120 K (23%; +40 K) if their carbon can become graphite, against 85 K for guessing their median. Many of the published ones are only upper bounds, and one is disputed. On the old cases, which are no test of the changes, it grew the metal in 19 of the 24 that did (RPBE in 4, and rev-vdW-DF2 in 2 if every adsorbate crowds every other), and wrongly in 3 of the 11 that didn't. It was off by 78 K (16%; +58 K) in 18 lowest reported temperatures of growth, against 47 K for guessing, and by 267 K (50%; +255 K) in 8 of decomposition, or 126 K (24%; +37 K) with graphite, against 86 K. Temperatures outside 50 to 650 °C count as those ends, and without graphite 9 of the 15 precursors didn't decompose below 650 °C. Most of the processes that grew the metal burn the ligands of Ru, Rh or Ir, and none confirms the model's growth from a chloride, or of a silicide or an aluminide.", "The model also missed our pass mark on published processes for Co, Cu, Ni, Pt, W and four nitrides, with no silicide or aluminide among them. They were listed beforehand, but the model was then changed after runs on closely related cycles, and a few weren't calculated. In rev-vdW-DF2 it grew the metal in 13 of 15 that did (7 if every adsorbate crowds every other, and 4 in RPBE), though two of those were only a Cu precursor's own decomposition. The count stayed at 13 until more of nitrogen's steps were added, which made it 14, but that came after these results had been seen, so the gain is no test. It grew the metal in just 2 of 12 more that had been set aside as poorer tests. It grew a conducting nitride in 2 of 10 that did, and only from 450 °C. Of 28 that gave an oxide, another nitride or nothing, it wrongly grew the conductor in 11 (4 with that crowding), and nothing in 14. With O₂ or O₃ as the only co-reactant, all 12 processes of Co, Cu, Ni and W really gave oxides, but it gave the metal in 7. It was off by a mean 122 K (23% of the absolute temperature; +89 K with its sign) in 11 lowest reported temperatures of growth, most of all on the nitrides, against 79 K for guessing their median. In 11 temperatures of decomposition, many only bounds and none on Cu or Ni, it was off by 264 K (51%; +264 K), or 135 K (26%; +84 K) with graphite, against 66 K. Those figures count as 650 °C the 2 that didn't grow below that, and the 7 that didn't decompose (1 with graphite).", "Against the tabulated enthalpies of 26 whole reactions of 12 precursors (halides, carbonyls and RuO₄), for each molecule of precursor, the mean absolute error was 1.57 eV (47% of the mean size) in rev-vdW-DF2, 1.59 (47%) in r²SCAN+rVV10, 1.94 (57%) in optB88-vdW and 1.76 (52%) in RPBE. Every one was too far uphill in every method, so the methods' spread doesn't show this error. VASP repeated three of them in all but RPBE, and was a further 0.05 to 0.36 eV uphill (2% to 13% of the error). In rev-vdW-DF2, 93 differences between them of over 0.3 eV (5.1 on average) were 15% off, and 95% had the right sign. So rev-vdW-DF2 missed our pass mark (0.5 eV and 15%). For 3 that burn two precursors' ligands, the mean absolute error was 5.53 eV (8.9% of the mean size) in rev-vdW-DF2, 4.46 (7.1%) in r²SCAN+rVV10, 5.67 (9.1%) in optB88-vdW and 4.88 (7.8%) in RPBE. So rev-vdW-DF2 missed our pass mark (the same).", "Against 15 barriers of small molecules on Ru, Rh, Ir and NiAl, derived from measurements (three are those of functionals that match molecular beams, one of them RPBE), the mean absolute error was 0.41 eV (46% of the mean size) in rev-vdW-DF2, 0.50 (55%) in r²SCAN+rVV10, 0.35 (39%) in optB88-vdW and 0.16 (18%) in RPBE. On average rev-vdW-DF2 put the 7 from the gas 0.56 eV (77%) too low, the 5 splittings on the surface 0.29 eV (31%) too low and the 3 recombinations 0.28 eV (22%) too high. In rev-vdW-DF2, 29 differences between them of over 0.2 eV (0.87 on average) were 58% off, and 86% had the right sign. So rev-vdW-DF2 missed our pass mark (0.2 eV and 25%, with differences under 50% off and 85% right in sign). RPBE met it. Trends between faces are barely tested. No measured case had a halogen, a precursor or a large ligand, or was on Mo or a silicide.", "Against 9 binding energies of H, O and small molecules on Ru, Rh and Ir, derived from measurements, the mean absolute error was 0.33 eV (29% of the mean size) in rev-vdW-DF2, 0.49 (43%) in r²SCAN+rVV10, 0.33 (29%) in optB88-vdW and 0.29 (25%) in RPBE. In rev-vdW-DF2, all of them were too strong. RPBE's error is mostly that of NH₃ and two alkanes, which it binds too weakly or not at all. In rev-vdW-DF2, 7 differences between them of over 0.2 eV (0.61 on average) were 25% off, and 100% had the right sign. So rev-vdW-DF2 missed our pass mark (0.2 eV and 25%, with differences under 50% off and 85% right in sign). Trends between faces are barely tested. No measured case had a halogen, a precursor or a large ligand, or was on Mo or a compound."], "this_network": {"fragments": 89, "steps": {"with a saddle": 118, "with no saddle on their lowest proposed path": 1, "with an estimated top": 2, "dropped, since a fragment of theirs falls apart by itself": 2, "left out for want of a value": 1}, "layers": 14, "left_out": ["CH3NH2* → CH3* + NH2*"]}, "how_steps_are_given": "Each functional's list is the reaction energy and the barrier (electronic, in eV), and log10 of the rate constant per second at 200, 300 and 400 °C. All are for the bare face, and count from reactants that lie apart, so crowding changes them. A rate is the constant times each reactant's coverage, and a landing's is for one site at its dose's pressure. The bonds and the prefactor are rev-vdW-DF2's, and the prefactor goes with the electronic barrier at 300 °C. The lists of fastest steps rank only scissions, chosen transfers and desorption, and not additions or most other reverse steps, which may be faster.", "cycle": {"simulation": "rev-vdW-DF2's at 275 °C", "outcome": "the cycles deposit an excess of the co-reactant's metal, off the film's composition, with solid AlN favoured; the co-reactant by itself, from the clean face, goes on depositing its own metal", "its last cycle's balance for each Co atom, to two figures, without traces but with side reactions, which an endless supply of gas can make huge": "Co(iPr-amd)2(g) + 1.5e+06 AlH3(N(CH3)3)(g) → 1.5e+06 Al(s) + Co(s) + 1.5e+06 N(CH3)3(g) + 1.6 CH3CN(g) + 5.3 C2H4(g) + 2.5 HCN(g) + 2.3e+06 H2(g)", "route": "One closed route along that cycle's net flows, for one unit of Co. Others run beside it, so its net reaction needn't be the balance. On balance this route takes up no AlH3(N(CH3)3).", "net": {"reaction": "Co(iPr-amd)2(g) → Co(s) + 2 CH3CN(g) + 5 C2H4(g) + 2 HCN(g) + 3 H2(g)", "electronic energy, and free energy at 200, 300 and 400 °C with each gas at 1 bar, in eV": {"rev-vdW-DF2": [9.74, 0.14, -1.56, -3.26], "r²SCAN+rVV10": [11.34, 1.74, 0.04, -1.66], "optB88-vdW": [9.48, -0.12, -1.82, -3.52], "RPBE": [7.07, -2.53, -4.24, -5.94]}, "agreement": "The functionals disagree on the sign at 300 °C, where they differ by up to 4.28 eV, or 223% of its mean size.", "by_other_methods": {"about": "Enthalpy at 298 K, partly from measurement. The gases and the solid's free atoms are in each method, in Gaussians, with rev-vdW-DF2's vibrations. The atoms condense by their elements' measured enthalpies of sublimation (CRC Handbook, 2000), and a compound forms from its elements in rev-vdW-DF2. It has no spin–orbit coupling, whose lowering of a heavy atom would put deposition further downhill. No rate or simulation uses it. Against the tabulated enthalpies of 12 reductions of gaseous halides and oxides by H₂, the mean absolute error was 0.46 eV (20% of the mean size) in ωB97M-V, 0.55 (23%) in ωB97M(2) and 0.35 (15%) in CCSD(T). So ωB97M-V missed our pass mark (0.5 eV and 15%). On the 26 reactions by which the slabs' methods were checked, the mean absolute error was 0.72 eV (21% of the mean size) in ωB97M-V, 0.85 (25%) in ωB97M(2) and 0.32 (9.4%) in CCSD(T). On the 3 that burn ligands, the mean absolute error was 1.68 eV (2.7% of the mean size) in ωB97M-V, 1.68 (2.7%) in ωB97M(2) and 0.32 (2.1%) in CCSD(T) (on the 1 that gave a value). No scored case had Rh or Ir. The double hybrid ωB97M(2) can break down on Ni and Co complexes: it gives 4.0 eV for Ni(CO)4 → Ni + 4 CO, over twice CCSD(T)'s 1.9. No scored case had Co.", "enthalpy_at_25_°C_eV": {"ωB97M-V": 8.67, "ωB97M(2)": 8.74}}}, "doses": [{"dose": "Co(iPr-amd)2", "sum": "20/13 Al(s) + Co(iPr-amd)2(g) → Co(s) + 20/13 Al(iPr-amd)* + 6/13 CH3CN(g) + 6/13 HCN(g) + 3 H2(g) + 30/13 C*", "steps": [{"step": "Co(iPr-amd)2(g) → Co(iPr-amd)2*", "rev-vdW-DF2": [-3.02, 0.0, 3.6, 3.6, 3.6], "r²SCAN+rVV10": [-3.11, 0.0, 3.6, 3.6, 3.6], "optB88-vdW": [-3.23, 0.0, 3.6, 3.6, 3.6], "RPBE": [1.28, 1.28, -18.5, -16.0, -14.3]}, {"step": "Co(iPr-amd)2* → Co(iPr-amd)* + iPr-amd*", "note": "Its top is the highest of several saddles.", "rev-vdW-DF2": [-0.56, 0.71, 5.1, 6.4, 7.3], "r²SCAN+rVV10": [-0.61, 0.5, 7.5, 8.3, 8.9], "optB88-vdW": [-0.42, 0.79, 4.3, 5.7, 6.7], "RPBE": [-0.76, 1.03, 1.7, 3.6, 4.9], "bonds_at_the_saddle": "Co–N 2.87 Å", "log10_prefactor": 12.7}, {"step": "Co(iPr-amd)* → Co* + iPr-amd*", "rev-vdW-DF2": [0.1, 0.55, 6.9, 7.9, 8.6], "r²SCAN+rVV10": [0.1, 0.55, 6.8, 7.8, 8.5], "optB88-vdW": [0.12, 0.57, 6.7, 7.7, 8.4], "RPBE": [0.16, 0.85, 3.7, 5.3, 6.4], "bonds_at_the_saddle": "Co–N 2.61 Å", "log10_prefactor": 12.7}, {"step": "iPr-amd* → CH3CH(CH2)NC(CH3)NCH(CH3)CH3* + H*", "times": "6/13", "rev-vdW-DF2": [-0.18, 0.77, 5.5, 6.6, 7.4], "r²SCAN+rVV10": [-0.29, 0.87, 4.4, 5.7, 6.7], "optB88-vdW": [0.01, 0.94, 3.7, 5.1, 6.2], "RPBE": [0.35, 1.31, -0.3, 1.9, 3.4], "bonds_at_the_saddle": "C–H 1.58 Å", "log10_prefactor": 13.4}, {"step": "CH3CH(CH2)NC(CH3)NCH(CH3)CH3* → CH3CH(CH)NC(CH3)NCH(CH3)CH3* + H*", "times": "6/13", "rev-vdW-DF2": [-0.08, 0.54, 8.9, 9.7, 10.3], "r²SCAN+rVV10": [0.06, 0.83, 5.8, 7.2, 8.1], "optB88-vdW": [-0.08, 0.58, 8.4, 9.3, 10.0], "RPBE": [-0.18, 0.65, 7.7, 8.7, 9.5], "bonds_at_the_saddle": "C–H 1.70 Å", "log10_prefactor": 14.5}, {"step": "CH3CH(CH)NC(CH3)NCH(CH3)CH3* → CH3CH(CH)NC(CH3)NCH(CH2)CH3* + H*", "times": "6/13", "rev-vdW-DF2": [-0.06, 0.74, 6.5, 7.6, 8.4], "r²SCAN+rVV10": [-0.07, 0.92, 4.6, 6.0, 7.0], "optB88-vdW": [0.13, 0.82, 5.6, 6.9, 7.8], "RPBE": [0.39, 0.95, 4.2, 5.7, 6.8], "bonds_at_the_saddle": "C–H 1.57 Å", "log10_prefactor": 14.1}, {"step": "CH3CH(CH)NC(CH3)NCH(CH2)CH3* → CH3CH(CH)NC(CH3)NCH(CH)CH3* + H*", "times": "6/13", "rev-vdW-DF2": [-0.2, 0.56, 8.6, 9.4, 10.0], "r²SCAN+rVV10": [-0.4, 0.76, 6.4, 7.6, 8.5], "optB88-vdW": [-0.17, 0.52, 8.9, 9.7, 10.3], "RPBE": [-0.14, 0.48, 9.4, 10.1, 10.6], "bonds_at_the_saddle": "C–H 1.68 Å", "log10_prefactor": 14.3}, {"step": "CH3CH(CH)NC(CH3)NCH(CH)CH3* → CH3CH(C)NC(CH3)NCH(CH)CH3* + H*", "times": "6/13", "rev-vdW-DF2": [-0.09, 0.48, 9.0, 9.8, 10.3], "r²SCAN+rVV10": [0.47, 0.93, 4.2, 5.8, 6.9], "optB88-vdW": [-0.09, 0.5, 8.8, 9.6, 10.2], "RPBE": [-0.13, 0.51, 8.7, 9.5, 10.1], "bonds_at_the_saddle": "C–H 1.59 Å", "log10_prefactor": 14.0}, {"step": "CH3CH(C)NC(CH3)NCH(CH)CH3* → CH3CH(CH)NC(CH3)N* + CH3CHC*", "times": "6/13", "rev-vdW-DF2": [-0.54, 0.58, 7.8, 8.8, 9.5], "r²SCAN+rVV10": [-0.9, 0.26, 11.3, 11.6, 11.9], "optB88-vdW": [-0.5, 0.62, 7.4, 8.4, 9.2], "RPBE": [-0.53, 0.82, 5.2, 6.7, 7.7], "bonds_at_the_saddle": "C–N 2.01 Å", "log10_prefactor": 13.9}, {"step": "CH3CH(CH)NC(CH3)N* → CH3CH(C)NC(CH3)N* + H*", "times": "6/13", "rev-vdW-DF2": [-0.21, 0.53, 8.7, 9.5, 10.1], "r²SCAN+rVV10": [0.38, 0.8, 5.9, 7.2, 8.1], "optB88-vdW": [-0.24, 0.57, 8.3, 9.2, 9.8], "RPBE": [-0.41, 0.62, 7.7, 8.7, 9.4], "bonds_at_the_saddle": "C–H 1.69 Å", "log10_prefactor": 14.2}, {"step": "CH3CH(C)NC(CH3)N* → CH3C(N)N* + CH3CHC*", "times": "6/13", "rev-vdW-DF2": [-0.18, 0.75, 6.0, 7.3, 8.2], "r²SCAN+rVV10": [-0.38, 0.47, 8.9, 9.7, 10.2], "optB88-vdW": [-0.1, 0.81, 5.3, 6.7, 7.7], "RPBE": [0.06, 1.08, 2.4, 4.3, 5.7], "bonds_at_the_saddle": "C–N 2.04 Å", "log10_prefactor": 13.8}, {"step": "CH3C(N)N* → CH3CN* + N*", "times": "6/13", "rev-vdW-DF2": [-0.34, 0.81, 5.2, 6.7, 7.7], "r²SCAN+rVV10": [-0.01, 1.06, 2.5, 4.4, 5.8], "optB88-vdW": [-0.33, 0.78, 5.4, 6.8, 7.8], "RPBE": [-0.22, 0.84, 4.9, 6.4, 7.5], "bonds_at_the_saddle": "C–N 1.96 Å", "log10_prefactor": 13.7}, {"step": "CH3CHC* → CH2CHC* + H*", "times": "12/13", "rev-vdW-DF2": [-0.06, 0.84, 5.1, 6.4, 7.4], "r²SCAN+rVV10": [-0.16, 0.99, 3.6, 5.1, 6.3], "optB88-vdW": [0.1, 0.95, 4.1, 5.5, 6.6], "RPBE": [0.33, 1.13, 2.0, 3.9, 5.2], "bonds_at_the_saddle": "C–H 1.57 Å", "log10_prefactor": 13.9}, {"step": "CH2CHC* → CHCHC* + H*", "times": "12/13", "rev-vdW-DF2": [-0.05, 0.45, 9.6, 10.2, 10.7], "r²SCAN+rVV10": [0.1, 0.67, 7.3, 8.3, 9.1], "optB88-vdW": [-0.01, 0.5, 9.0, 9.8, 10.3], "RPBE": [0.05, 0.56, 8.4, 9.3, 9.9], "bonds_at_the_saddle": "C–H 1.66 Å", "log10_prefactor": 14.2}, {"step": "CHCHC* → CHC* + CH*", "times": "12/13", "rev-vdW-DF2": [-0.07, 0.83, 4.9, 6.4, 7.4], "r²SCAN+rVV10": [-0.01, 0.93, 3.8, 5.5, 6.6], "optB88-vdW": [-0.05, 0.88, 4.4, 5.9, 7.1], "RPBE": [-0.01, 0.91, 4.1, 5.7, 6.8], "bonds_at_the_saddle": "C–C 2.00 Å", "log10_prefactor": 13.7}, {"step": "CH3CN* → CH3CN(g)", "times": "6/13", "rev-vdW-DF2": [1.78, 1.78, -1.6, 1.6, 3.8], "r²SCAN+rVV10": [1.96, 1.96, -3.4, 0.1, 2.5], "optB88-vdW": [1.65, 1.65, -0.2, 2.8, 4.8], "RPBE": [0.71, 0.71, 9.9, 11.1, 11.9], "log10_prefactor": 17.3}, {"step": "CHC* → CH* + C*", "times": "12/13", "rev-vdW-DF2": [0.49, 1.36, -1.0, 1.4, 3.2], "r²SCAN+rVV10": [1.23, 1.84, -6.2, -2.9, -0.5], "optB88-vdW": [0.47, 1.36, -1.1, 1.3, 3.1], "RPBE": [0.66, 1.48, -2.4, 0.3, 2.2], "bonds_at_the_saddle": "C–C 1.91 Å", "log10_prefactor": 13.3}, {"step": "Al(s) → Al*", "times": "20/13", "reaction_energy_eV": {"rev-vdW-DF2": -0.34, "r²SCAN+rVV10": 0.01, "optB88-vdW": -0.41, "RPBE": 0.01}}, {"step": "Al* + iPr-amd* → Al(iPr-amd)*", "times": "20/13", "note": "Its top is the highest of several saddles.", "rev-vdW-DF2": [-1.08, 0.38, 8.5, 9.1, 9.6], "r²SCAN+rVV10": [-1.16, 0.52, 7.0, 7.9, 8.6], "optB88-vdW": [-1.17, 0.36, 8.8, 9.4, 9.8], "RPBE": [-2.27, 0.4, 8.2, 9.0, 9.5], "bonds_at_the_saddle": "Al–N 2.83 Å", "log10_prefactor": 12.5}, {"step": "CH* → C* + H*", "times": "18/13", "rev-vdW-DF2": [0.28, 1.03, 3.3, 5.1, 6.3], "r²SCAN+rVV10": [0.4, 1.22, 1.3, 3.4, 4.9], "optB88-vdW": [0.33, 1.09, 2.7, 4.5, 5.9], "RPBE": [0.44, 1.2, 1.6, 3.6, 5.1], "bonds_at_the_saddle": "C–H 1.66 Å", "log10_prefactor": 14.2}, {"step": "CH* + N* → HCN*", "times": "6/13", "rev-vdW-DF2": [0.03, 1.24, -0.1, 2.2, 3.9], "r²SCAN+rVV10": [-0.79, 0.91, 3.4, 5.1, 6.3], "optB88-vdW": [0.06, 1.26, -0.3, 2.0, 3.7], "RPBE": [-0.16, 1.16, 0.8, 3.0, 4.5], "bonds_at_the_saddle": "C–N 1.89 Å", "log10_prefactor": 13.1}, {"step": "HCN* → HCN(g)", "times": "6/13", "rev-vdW-DF2": [1.91, 1.91, -3.1, 0.4, 2.8], "r²SCAN+rVV10": [2.08, 2.08, -4.9, -1.1, 1.5], "optB88-vdW": [1.76, 1.76, -1.4, 1.7, 3.9], "RPBE": [1.01, 1.01, 6.5, 8.3, 9.5], "log10_prefactor": 17.2}, {"step": "2 H* → H2*, with no saddle by assumption", "times": "3", "note": "Many starts of H2* fell apart as they relaxed on the learned potential PET-MAD, so the simulation lets it split and rejoin with no saddle, beside any path that has one. DFT didn't test that.", "reaction_energy_eV": {"rev-vdW-DF2": 0.81, "r²SCAN+rVV10": 0.94, "optB88-vdW": 0.78, "RPBE": 0.78}}, {"step": "H2* → H2(g)", "times": "3", "rev-vdW-DF2": [0.29, 0.29, 11.6, 12.0, 12.3], "r²SCAN+rVV10": [0.34, 0.34, 11.0, 11.6, 11.9], "optB88-vdW": [0.22, 0.22, 12.4, 12.7, 12.9], "RPBE": [0.02, 0.02, 13.0, 13.1, 13.1], "log10_prefactor": 14.6}, {"step": "Co* → Co(s)", "reaction_energy_eV": {"rev-vdW-DF2": -1.03, "r²SCAN+rVV10": -0.95, "optB88-vdW": -0.98, "RPBE": -0.94}}]}, {"dose": "AlH3(N(CH3)3)", "sum": "20/13 Al(iPr-amd)* + 30/13 C* → 20/13 Al(s) + 20/13 CH3CN(g) + 5 C2H4(g) + 20/13 HCN(g)", "steps": [{"step": "Al(iPr-amd)* → Al* + iPr-amd*", "times": "20/13", "note": "Its top is the highest of several saddles.", "rev-vdW-DF2": [1.08, 1.47, -4.1, -1.5, 0.4], "r²SCAN+rVV10": [1.16, 1.69, -6.4, -3.4, -1.3], "optB88-vdW": [1.17, 1.52, -4.6, -1.9, 0.0], "RPBE": [2.27, 2.67, -16.9, -12.1, -8.7], "bonds_at_the_saddle": "Al–N 2.83 Å", "log10_prefactor": 11.4}, {"step": "iPr-amd* → CH3CH(CH2)NC(CH3)NCH(CH3)CH3* + H*", "times": "20/13", "values": "as above"}, {"step": "CH3CH(CH2)NC(CH3)NCH(CH3)CH3* → CH3CH(CH)NC(CH3)NCH(CH3)CH3* + H*", "times": "20/13", "values": "as above"}, {"step": "CH3CH(CH)NC(CH3)NCH(CH3)CH3* → CH3CH(CH)NC(CH3)NCH(CH2)CH3* + H*", "times": "20/13", "values": "as above"}, {"step": "CH3CH(CH)NC(CH3)NCH(CH2)CH3* → CH3CH(CH)NC(CH3)NCH(CH)CH3* + H*", "times": "20/13", "values": "as above"}, {"step": "CH3CH(CH)NC(CH3)NCH(CH)CH3* → CH3CH(C)NC(CH3)NCH(CH)CH3* + H*", "times": "20/13", "values": "as above"}, {"step": "CH3CH(C)NC(CH3)NCH(CH)CH3* → CH3CH(CH)NC(CH3)N* + CH3CHC*", "times": "20/13", "values": "as above"}, {"step": "CH3CH(CH)NC(CH3)N* → CH3CH(C)NC(CH3)N* + H*", "times": "20/13", "values": "as above"}, {"step": "CH3CH(C)NC(CH3)N* → CH3C(N)N* + CH3CHC*", "times": "20/13", "values": "as above"}, {"step": "CH3C(N)N* → CH3CN* + N*", "times": "20/13", "values": "as above"}, {"step": "CH3CHC* → CH2CHC* + H*", "times": "40/13", "values": "as above"}, {"step": "CH2CHC* → CHCHC* + H*", "times": "40/13", "values": "as above"}, {"step": "CHCHC* → CHC* + CH*", "times": "40/13", "values": "as above"}, {"step": "CH3CN* → CH3CN(g)", "times": "20/13", "values": "as above"}, {"step": "CHC* + H* → CH2C*", "times": "40/13", "rev-vdW-DF2": [0.21, 0.86, 4.0, 5.7, 6.8], "r²SCAN+rVV10": [0.42, 0.95, 3.1, 4.8, 6.1], "optB88-vdW": [0.1, 0.89, 3.8, 5.5, 6.6], "RPBE": [0.03, 0.87, 3.9, 5.6, 6.7], "bonds_at_the_saddle": "C–H 1.37 Å", "log10_prefactor": 13.2}, {"step": "CH2C* + H* → CH2CH*", "times": "40/13", "rev-vdW-DF2": [0.31, 0.54, 7.5, 8.5, 9.2], "r²SCAN+rVV10": [0.21, 0.62, 6.6, 7.8, 8.6], "optB88-vdW": [0.3, 0.56, 7.3, 8.3, 9.1], "RPBE": [0.27, 0.56, 7.3, 8.4, 9.1], "bonds_at_the_saddle": "C–H 1.60 Å", "log10_prefactor": 13.3}, {"step": "C* + H* → CH*", "times": "30/13", "rev-vdW-DF2": [-0.28, 0.75, 5.6, 7.0, 8.0], "r²SCAN+rVV10": [-0.4, 0.82, 4.9, 6.4, 7.5], "optB88-vdW": [-0.33, 0.76, 5.5, 7.0, 8.0], "RPBE": [-0.44, 0.75, 5.6, 7.0, 8.0], "bonds_at_the_saddle": "C–H 1.66 Å", "log10_prefactor": 13.7}, {"step": "2 CH* → C2H2*", "times": "25/13", "rev-vdW-DF2": [-0.46, 0.75, 5.1, 6.5, 7.5], "r²SCAN+rVV10": [-1.15, 0.46, 8.2, 9.0, 9.7], "optB88-vdW": [-0.42, 0.79, 4.6, 6.1, 7.2], "RPBE": [-0.56, 0.72, 5.3, 6.7, 7.7], "bonds_at_the_saddle": "C–C 1.89 Å", "log10_prefactor": 13.0}, {"step": "C2H2* + H* → CH2CH*", "times": "25/13", "rev-vdW-DF2": [0.77, 0.94, 2.6, 4.4, 5.7], "r²SCAN+rVV10": [0.94, 0.98, 2.2, 4.1, 5.4], "optB88-vdW": [0.68, 0.93, 2.7, 4.5, 5.8], "RPBE": [0.64, 0.89, 3.1, 4.8, 6.0], "bonds_at_the_saddle": "C–H 1.22 Å", "log10_prefactor": 12.7}, {"step": "CH2CH* + H* → C2H4*", "times": "5", "rev-vdW-DF2": [-0.03, 0.49, 7.9, 8.9, 9.5], "r²SCAN+rVV10": [-0.16, 0.5, 7.9, 8.8, 9.5], "optB88-vdW": [-0.08, 0.53, 7.5, 8.5, 9.2], "RPBE": [-0.15, 0.53, 7.4, 8.5, 9.2], "bonds_at_the_saddle": "C–H 1.67 Å", "log10_prefactor": 13.2}, {"step": "C2H4* → C2H4(g)", "times": "5", "rev-vdW-DF2": [1.15, 1.15, 4.5, 6.6, 8.0], "r²SCAN+rVV10": [1.33, 1.33, 2.7, 5.1, 6.7], "optB88-vdW": [1.04, 1.04, 5.7, 7.6, 8.9], "RPBE": [0.28, 0.28, 13.0, 13.1, 13.1], "log10_prefactor": 16.7}, {"step": "CH* + N* → HCN*", "times": "20/13", "values": "as above"}, {"step": "HCN* → HCN(g)", "times": "20/13", "values": "as above"}, {"step": "Al* → Al(s)", "times": "20/13", "reaction_energy_eV": {"rev-vdW-DF2": 0.34, "r²SCAN+rVV10": -0.01, "optB88-vdW": 0.41, "RPBE": -0.01}}]}]}, "competing_reactions": {"fastest_steps_of_each_reactant_and_ligand": {"Co(iPr-amd)2*": [{"step": "Co(iPr-amd)2* → Co(iPr-amd)* + iPr-amd*", "values": "as above"}, {"step": "Co(iPr-amd)2* + H* → Co(iPr-amd)* + HiPr-amd*", "note": "Its top is the highest of several saddles.", "rev-vdW-DF2": [-0.19, 0.98, 4.2, 6.0, 7.2], "r²SCAN+rVV10": [0.05, 1.07, 3.2, 5.2, 6.5], "optB88-vdW": [-0.04, 0.98, 4.2, 6.0, 7.2], "RPBE": [-0.2, 0.74, 6.7, 8.0, 9.0], "bonds_at_the_saddle": "Co–N 3.71 Å, N–H 1.45 Å", "log10_prefactor": 14.6}, {"step": "Co(iPr-amd)2* → Co(CH3CH(CH2)NC(CH3)NCH(CH3)CH3)(iPr-amd)* + H*", "rev-vdW-DF2": [-0.93, 0.87, 2.9, 4.3, 5.2], "r²SCAN+rVV10": [-0.93, 1.16, -0.2, 1.7, 3.1], "optB88-vdW": [-0.76, 1.03, 1.1, 2.8, 4.0], "RPBE": [-0.38, 1.54, -4.3, -1.6, 0.2], "bonds_at_the_saddle": "C–H 1.52 Å", "log10_prefactor": 11.9}, {"step": "Co(iPr-amd)2* → Co(iPr-amd)2(g)", "rev-vdW-DF2": [3.02, 3.02, -10.8, -5.1, -1.2], "r²SCAN+rVV10": [3.11, 3.11, -11.7, -5.9, -1.8], "optB88-vdW": [3.23, 3.23, -12.9, -6.9, -2.7], "RPBE": [-1.28, 0.0, 13.0, 13.1, 13.1], "log10_prefactor": 21.4}], "AlH3(N(CH3)3)*": [{"step": "AlH3(N(CH3)3)* → AlH2(N(CH3)3)* + H*", "rev-vdW-DF2": [-0.14, 0.04, 13.0, 13.1, 13.1], "r²SCAN+rVV10": [-0.16, 0.07, 13.0, 13.1, 13.1], "optB88-vdW": [-0.11, 0.06, 13.0, 13.1, 13.1], "RPBE": [-0.14, 0.06, 13.0, 13.1, 13.1], "bonds_at_the_saddle": "Al–H 2.18 Å", "log10_prefactor": 13.4}, {"step": "AlH3(N(CH3)3)* → AlH(N(CH3)3)* + 2 H*, with no saddle by assumption", "note": "Many starts of AlH3(N(CH3)3)* fell apart as they relaxed on the learned potential PET-MAD, so the simulation lets it split and rejoin with no saddle, beside any path that has one. DFT didn't test that.", "reaction_energy_eV": {"rev-vdW-DF2": -0.26, "r²SCAN+rVV10": -0.26, "optB88-vdW": -0.2, "RPBE": -0.28}}, {"step": "AlH3(N(CH3)3)* → AlH3* + N(CH3)3*", "note": "Its lowest proposed path only rose, with no saddle, so the barrier is a lower bound for that path.", "rev-vdW-DF2": [0.85, 1.57, -2.1, 0.7, 2.6], "r²SCAN+rVV10": [0.85, 1.75, -4.0, -0.9, 1.3], "optB88-vdW": [0.84, 1.58, -2.3, 0.5, 2.5], "RPBE": [1.25, 1.25, 0.3, 2.6, 4.2], "log10_prefactor": 14.4}, {"step": "AlH3(N(CH3)3)* → AlH3(N(CH3)3)(g)", "rev-vdW-DF2": [2.9, 2.9, -13.1, -7.9, -4.2], "r²SCAN+rVV10": [3.05, 3.05, -14.7, -9.1, -5.3], "optB88-vdW": [2.74, 2.74, -11.5, -6.5, -3.0], "RPBE": [1.69, 1.69, -0.3, 2.7, 4.8], "log10_prefactor": 17.6}], "iPr-amd*": [{"step": "iPr-amd* → CH3CH(CH2)NC(CH3)NCH(CH3)CH3* + H*", "values": "as above"}], "N(CH3)3*": [{"step": "N(CH3)3* → N(CH3)3(g)", "rev-vdW-DF2": [1.01, 1.01, 6.8, 8.5, 9.6], "r²SCAN+rVV10": [1.21, 1.21, 4.7, 6.8, 8.2], "optB88-vdW": [1.09, 1.09, 6.0, 7.8, 9.1], "RPBE": [-0.08, 0.0, 13.0, 13.1, 13.1], "log10_prefactor": 17.4}, {"step": "N(CH3)3* → CH3N(CH2)CH3* + H*", "rev-vdW-DF2": [-0.13, 0.84, 5.3, 6.6, 7.5], "r²SCAN+rVV10": [-0.14, 0.97, 3.9, 5.4, 6.5], "optB88-vdW": [0.03, 0.95, 4.1, 5.6, 6.7], "RPBE": [0.21, 1.06, 2.9, 4.6, 5.8], "bonds_at_the_saddle": "C–H 1.52 Å", "log10_prefactor": 13.9}]}, "the_precursor_alone": {"about": "One dose and purge of the precursor on the clean face at 400 °C, in rev-vdW-DF2's simulation.", "gases_given_off_less_taken_up_per_nm2": {"H2(g)": 14, "HCN(g)": 3.7, "Co(iPr-amd)2(g)": -0.97, "CH3CN(g)": 0.11, "HiPr-amd(g)": 0.014}, "left_on_each_nm2": {"C*": 11, "C2*": 0.18, "CN*": 0.071}, "one_of_its_routes": "Co(iPr-amd)2(g) → Co(s) + 4 HCN(g) + 15 H2(g) + 12 C*", "steps": [{"step": "Co(iPr-amd)2(g) → Co(iPr-amd)2*", "values": "as above"}, {"step": "Co(iPr-amd)2* → Co(iPr-amd)* + iPr-amd*", "values": "as above"}, {"step": "Co(iPr-amd)* → Co* + iPr-amd*", "values": "as above"}, {"step": "iPr-amd* → CH3CH(CH2)NC(CH3)NCH(CH3)CH3* + H*", "times": "2", "values": "as above"}, {"step": "CH3CH(CH2)NC(CH3)NCH(CH3)CH3* → CH3CH(CH)NC(CH3)NCH(CH3)CH3* + H*", "times": "2", "values": "as above"}, {"step": "CH3CH(CH)NC(CH3)NCH(CH3)CH3* → CH3CH(CH)NC(CH3)NCH(CH2)CH3* + H*", "times": "2", "values": "as above"}, {"step": "CH3CH(CH)NC(CH3)NCH(CH2)CH3* → CH3CH(CH)NC(CH3)NCH(CH)CH3* + H*", "times": "2", "values": "as above"}, {"step": "CH3CH(CH)NC(CH3)NCH(CH)CH3* → CH3CH(C)NC(CH3)NCH(CH)CH3* + H*", "times": "2", "values": "as above"}, {"step": "CH3CH(C)NC(CH3)NCH(CH)CH3* → CH3CH(CH)NC(CH3)N* + CH3CHC*", "times": "2", "values": "as above"}, {"step": "CH3CH(CH)NC(CH3)N* → CH3CH(C)NC(CH3)N* + H*", "times": "2", "values": "as above"}, {"step": "CH3CH(C)NC(CH3)N* → CH3C(N)N* + CH3CHC*", "times": "2", "values": "as above"}, {"step": "CH3C(N)N* → CH3CN* + N*", "times": "2", "values": "as above"}, {"step": "CH3CHC* → CH2CHC* + H*", "times": "4", "values": "as above"}, {"step": "CH2CHC* → CHCHC* + H*", "times": "4", "values": "as above"}, {"step": "CH3CN* → CH2CN* + H*", "times": "2", "rev-vdW-DF2": [0.39, 0.87, 5.1, 6.4, 7.4], "r²SCAN+rVV10": [0.44, 1.07, 2.9, 4.7, 5.9], "optB88-vdW": [0.45, 0.96, 4.0, 5.6, 6.7], "RPBE": [0.56, 1.07, 2.9, 4.6, 5.9], "bonds_at_the_saddle": "C–H 1.60 Å", "log10_prefactor": 14.0}, {"step": "CH2CN* → CHCN* + H*", "times": "2", "rev-vdW-DF2": [0.15, 0.84, 5.3, 6.6, 7.6], "r²SCAN+rVV10": [0.02, 0.94, 4.2, 5.8, 6.8], "optB88-vdW": [0.22, 0.9, 4.6, 6.1, 7.1], "RPBE": [0.3, 0.96, 4.0, 5.6, 6.7], "bonds_at_the_saddle": "C–H 1.59 Å", "log10_prefactor": 14.0}, {"step": "CHCHC* → CHC* + CH*", "times": "4", "values": "as above"}, {"step": "CHCN* → CN* + CH*", "times": "2", "rev-vdW-DF2": [-0.37, 0.61, 6.1, 7.2, 8.0], "r²SCAN+rVV10": [-0.04, 0.8, 4.1, 5.6, 6.6], "optB88-vdW": [-0.41, 0.58, 6.4, 7.5, 8.2], "RPBE": [-0.31, 0.67, 5.5, 6.7, 7.6], "bonds_at_the_saddle": "C–C 2.24 Å", "log10_prefactor": 12.6}, {"step": "CHC* → CH* + C*", "times": "4", "values": "as above"}, {"step": "CH* → C* + H*", "times": "8", "values": "as above"}, {"step": "CN* + H* → HCN*", "times": "2", "rev-vdW-DF2": [-0.03, 0.89, 4.2, 5.9, 7.0], "r²SCAN+rVV10": [0.04, 1.07, 2.4, 4.3, 5.7], "optB88-vdW": [-0.03, 0.91, 4.0, 5.7, 6.9], "RPBE": [-0.04, 0.91, 4.0, 5.7, 6.9], "bonds_at_the_saddle": "C–H 1.60 Å", "log10_prefactor": 13.7}, {"step": "CH* + N* → HCN*", "times": "2", "values": "as above"}, {"step": "HCN* → HCN(g)", "times": "4", "values": "as above"}, {"step": "2 H* → H2*, with no saddle by assumption", "times": "15", "values": "as above"}, {"step": "H2* → H2(g)", "times": "15", "values": "as above"}, {"step": "Co* → Co(s)", "values": "as above"}]}, "by_thermodynamics": {"about": "Each reactant's most favourable overall reaction by itself or with the film, whatever its rate, among the calculated solids and this network's gases, by rev-vdW-DF2's free energy at 300 °C.", "Co(iPr-amd)2": {"reaction": "Co(iPr-amd)2(g) → Co(s) + 15/2 C(s) + 2 N2(g) + 17/2 CH4(g)", "electronic energy, and free energy at 200, 300 and 400 °C with each gas at 1 bar, in eV": {"rev-vdW-DF2": [-4.5, -11.55, -12.83, -14.09], "r²SCAN+rVV10": [-3.9, -10.94, -12.23, -13.49], "optB88-vdW": [-4.57, -11.61, -12.9, -14.16], "RPBE": [-5.61, -12.66, -13.94, -15.2]}, "agreement": "The functionals agree on the sign at 300 °C, where they differ by up to 1.71 eV, or 13% of its mean size."}, "AlH3(N(CH3)3)": {"reaction": "AlH3(N(CH3)3)(g) → AlN(s) + 3 CH4(g)", "electronic energy, and free energy at 200, 300 and 400 °C with each gas at 1 bar, in eV": {"rev-vdW-DF2": [-4.87, -5.97, -6.21, -6.44], "r²SCAN+rVV10": [-5.29, -6.39, -6.63, -6.86], "optB88-vdW": [-4.94, -6.04, -6.27, -6.5], "RPBE": [-4.98, -6.09, -6.32, -6.55]}, "agreement": "The functionals agree on the sign at 300 °C, where they differ by up to 0.42 eV, or 7% of its mean size."}}, "decomposition_in_the_gas": {"method": "Single points in Gaussian bases in our DFT code, on PBE0-D3(BJ) structures, for the single steps that a search with the learned potential OrbMol-v2 found likeliest. Saddles have transition-state theory's rates, and bonds that break without one a ceiling, from rejoining at every collision. The rates are for 10 Pa of the vapour in 100 Pa of N2, and are forward ones alone, so less is lost where the products rejoin. Surfaces, chains and routes of several steps aren't counted, and can be far faster. Against 5 measured rates of silanes' and aluminium alkyls' eliminations at high pressure, the rates were off by a mean factor of 18.1 in ωB97M-V, 19.8 in PBE0-D3(BJ) and 86.0 in r²SCAN-D4. As free-energy barriers, in ωB97M-V, 8 differences between them of over 0.2 eV (0.68 on average) were 29% off, and 100% had the right sign. So ωB97M-V missed our pass mark (tenfold, with differences under 50% off and 85% right in sign). No transition metal's rate was checked, nor the slowing at low pressure. These rates aren't in the simulation.", "Co(iPr-amd)2": {"fastest_at_400_°C": "Co(iPr-amd)2 → CoH(iPr-amd) + CH3CH(CH3)NC(CH3)NC(CH3)CH3", "log10 of the calculated channels' forward rate per second at 200, 300 and 400 °C": {"ωB97M-V": [-5.5, -2.3, 0.0], "PBE0-D3(BJ)": [-6.2, -1.9, 0.3], "r²SCAN-D4": [-5.7, -0.9, 1.3], "ωB97M(2)": [-6.5, -2.5, -0.1]}}, "AlH3(N(CH3)3)": {"fastest_at_400_°C": "AlH3(N(CH3)3) → AlH3 + N(CH3)3", "log10 of a ceiling on the calculated channels' forward rate per second at 200, 300 and 400 °C": {"ωB97M-V": [2.3, 4.2, 5.3], "PBE0-D3(BJ)": [2.3, 4.2, 5.3], "r²SCAN-D4": [2.0, 4.1, 5.2], "ωB97M(2)": [2.2, 4.2, 5.3], "CCSD(T)": [2.1, 4.1, 5.3]}}}}, "simulated_growth": {"about": "Simulated every 25 °C. Growth is the metal's atoms a nm² in the last cycle, and counts from 0.15. It's unlimited, as in chemical vapour deposition, if it's over 30 or if a dose of the precursor by itself still deposits over a quarter as much after 200 to 1,900 s of it, on the shared steps, which lack any traps or routes that this cycle's add. That deposit may then still be changing, by tenfold or more. What one reactant deposits otherwise is named at about that share, and etching is a net loss of the metal. Such rates assume an endless supply of gas. Self-limited growth needn't be saturated, since the cycle may clear the residues that stop a reactant by itself. A window is where growth is self-limited, the metal's share of the deposit is within 9 at.% of the film's, the precursor doesn't go on depositing with its residues, and no foreign solid is named. One is named only if it's favoured at the end of every dose (in unlimited growth, of the precursor's), among the elements and the incomplete set of compounds, nearly all binary, that were calculated. The face also has to hold over one atom a nm² of each of its foreign elements, even if only in whole ligands, so a solid may be favoured within a window too. Of several, the one that gains most for each of its atoms is named, though another may be more stable. All four functionals put every checked deposition from a halide, a carbonyl or RuO4 too far uphill, by about half of its enthalpy's mean size, so a lack of growth, or etching, may be false even where they agree.", "doubt": "As the precursor lands, a ligand already lets go of much of its hold on the metal, so its binding includes that, and its first barriers aren't those of the whole molecule. Whether a search finds such a form is partly chance, and can make similar precursors' binding differ by over 2 eV. The precursor's carbon has no sink in the model's main runs, so any that stays shuts the face, and limits the growth by assumption. A lack of deposition by the precursor alone, or a window's upper end, is therefore no sign that it's stable. In the other limit, if its carbon can also become graphite with no barrier, which may be too easy, the precursor alone first goes on depositing at 375 °C in rev-vdW-DF2. Only bare C atoms and chains become graphite, so any other fragments can jam the face, and delay that by over 100 K. Each functional takes free Co(iPr-amd)2 at its own lowest spin, with 1 unpaired electron in rev-vdW-DF2, but 3 in r²SCAN+rVV10 and 3 in RPBE. On the face they all began from rev-vdW-DF2's spin, so one that favours another may bind it too weakly, by up to several tenths of an eV. Near or below the simulated amounts of C*, DFT's layers rebuild the face or react, so their saturation is unsure, and a real face may go on reacting.", "rev-vdW-DF2": {"outcomes": {"50 to 250 °C": "the cycles deposit an excess of the co-reactant's metal, with solid AlN favoured; the co-reactant by itself, from the clean face, goes on depositing its own metal", "275 to 575 °C": "the cycles deposit an excess of the co-reactant's metal, off the film's composition, with solid AlN favoured; the co-reactant by itself, from the clean face, goes on depositing its own metal", "600 to 625 °C": "the cycles deposit an excess of the co-reactant's metal, off the film's composition, with solid C favoured; the co-reactant by itself, from the clean face, goes on depositing its own metal", "650 °C": "the cycles deposit an excess of the co-reactant's metal, with solid C favoured; the co-reactant by itself, from the clean face, goes on depositing its own metal"}, "°C": [100, 150, 200, 250, 300, 350, 400], "Co in a cycle": [0, 0, 0, 0.12, 0.6, 1.2, 1.2], "Al in a cycle": [7.2, 180, 2700, 73000, 3200000, 11000000, 11000000], "Co from the precursor alone, with no sink for its carbon": [0, 0, 0, 0, 0, 0, 0], "Co from the precursor alone, if its residues can form solids, and its carbon graphite, with no barrier": [0.0096, 0, 0, 0, 0.016, 0.1, 0.6], "atoms from AlH3(N(CH3)3) alone, in one dose after a long exposure of the clean face": [1200, 32000, 410000, 3300000, 12000000, 11000000, 11000000], "C left in broken ligands by its first dose": [10, 9.6, 8.4, 8.7, 10, 12]}, "r²SCAN+rVV10": {"outcomes": {"50 to 100 °C": "no growth of Co, with solid AlN favoured; the co-reactant by itself, from the clean face, goes on depositing its own metal", "125 to 300 °C": "the cycles deposit an excess of the co-reactant's metal, with solid AlN favoured; the co-reactant by itself, from the clean face, goes on depositing its own metal", "325 to 575 °C": "the cycles deposit an excess of the co-reactant's metal, off the film's composition, with solid AlN favoured; the co-reactant by itself, from the clean face, goes on depositing its own metal", "600 to 650 °C": "the cycles deposit an excess of the co-reactant's metal, off the film's composition, with solid C favoured; the co-reactant by itself, from the clean face, goes on depositing its own metal"}, "°C": [100, 150, 200, 250, 300, 350, 400], "Co in a cycle": [0, 0, 0, 0, 0.064, 0.27, 0.68], "Al in a cycle": [0.22, 8.9, 120, 1500, 14000, 340000, 8600000], "Co from the precursor alone, with no sink for its carbon": [0, 0, 0, 0, 0, 0, 0], "Co from the precursor alone, if its residues can form solids, and its carbon graphite, with no barrier": [0, 0.03, 0.31, 2.1, 6.9, 28, 120], "atoms from AlH3(N(CH3)3) alone, in one dose after a long exposure of the clean face": [1800, 30000, 270000, 1600000, 12000000, 11000000, 11000000], "still_changing_in_the_last_cycle": "150 °C", "C left in broken ligands by its first dose": [10, 8.7, 6.2, 7.0, 8.8, 9.4, 9.5], "at_100_°C_where_the_cycles_give_no_growth": {"left_on_each_nm2": {"Al*": 15, "CH3C(N)NH*": 2.1, "H*": 1.9, "Al(iPr-amd)*": 1.7}, "most_limiting_step": "CH3CN* → CH3CN(g), in the dose and purge of Co(iPr-amd)2. Its barrier on the bare face is 1.96 eV. Made ten times faster both ways, it raises the growth a few cycles later from 2.8e-05 to 0.00019, the most of 31 tried that pile up no residue. Over the last 20 of 200 more cycles the mean growth is 8.2e-05 with that haste, and 2.2e-05 without."}}, "optB88-vdW": {"outcomes": {"50 °C": "no growth of Co, with solid AlN favoured; the co-reactant by itself, from the clean face, goes on depositing its own metal", "75 to 250 °C": "the cycles deposit an excess of the co-reactant's metal, with solid AlN favoured; the co-reactant by itself, from the clean face, goes on depositing its own metal", "275 to 350 °C": "the cycles deposit an excess of the co-reactant's metal, off the film's composition, with solid AlN favoured; the co-reactant by itself, from the clean face, goes on depositing its own metal", "375 °C": "the cycles deposit an excess of the co-reactant's metal, off the film's composition, with solid CoAl favoured; the co-reactant by itself, from the clean face, goes on depositing its own metal", "400 to 425 °C": "the cycles deposit an excess of the co-reactant's metal, off the film's composition, with solid C favoured; the co-reactant by itself, from the clean face, goes on depositing its own metal", "450 to 525 °C": "the cycles deposit an excess of the co-reactant's metal, off the film's composition, with solid AlN favoured; the co-reactant by itself, from the clean face, goes on depositing its own metal", "550 to 650 °C": "the cycles deposit an excess of the co-reactant's metal, off the film's composition, with solid C favoured; the co-reactant by itself, from the clean face, goes on depositing its own metal"}, "°C": [100, 150, 200, 250, 300, 350, 400], "Co in a cycle": [0, 0, 0, 0.082, 0.59, 1.1, 1.2], "Al in a cycle": [28, 590, 7200, 110000, 3300000, 11000000, 11000000], "Co from the precursor alone, with no sink for its carbon": [0, 0, 0, 0, 0, 0, 0], "Co from the precursor alone, if its residues can form solids, and its carbon graphite, with no barrier": [0.018, 0.026, 0.0083, 0, 0.018, 0.12, 0.72], "atoms from AlH3(N(CH3)3) alone, in one dose after a long exposure of the clean face": [6600, 140000, 1600000, 11000000, 12000000, 11000000, 11000000], "C left in broken ligands by its first dose": [10, 9.6, 9.4, 9.1, 8.8, 10, 12], "at_50_°C_where_the_cycles_give_no_growth": {"left_on_each_nm2": {"Al*": 15, "C2H2*": 2.4, "Al(iPr-amd)*": 1.8, "CHCHC*": 1.1}, "most_limiting_step": "The face is still slowly filling with C and N, of which the doses remove less than they bring."}}, "RPBE": {"outcomes": {"50 to 650 °C": "the cycles deposit an excess of the co-reactant's metal, with solid CoAl favoured; the co-reactant by itself, from the clean face, goes on depositing its own metal"}, "°C": [100, 150, 200, 250, 300, 350, 400], "Co in a cycle": [0, 0, 0, 0, 0, 0, 0], "Al in a cycle": [140, 4600, 75000, 720000, 4800000, 11000000, 11000000], "Co from the precursor alone, with no sink for its carbon": [0, 0, 0, 0, 0, 0, 0], "Co from the precursor alone, if its residues can form solids, and its carbon graphite, with no barrier": [0, 0, 0, 0, 0, 0, 0], "atoms from AlH3(N(CH3)3) alone, in one dose after a long exposure of the clean face": [140, 4600, 75000, 720000, 4800000, 11000000, 11000000], "C left in broken ligands by its first dose": [0, 0, 0, 0, 0, 0, 0]}, "rev-vdW-DF2, if every adsorbate crowds every other": {"50 to 75 °C": "no growth of Co, with solid AlN favoured", "100 to 225 °C": "no growth of Co, with solid C favoured", "250 to 650 °C": "no growth of Co, with solid CoAl favoured"}}, "one_simulated_cycle": {"about": "Cycle 7 of rev-vdW-DF2's simulation at 275 °C, on each nm². Only the largest amounts are given.", "doses": [{"dose": "Co(iPr-amd)2", "gases_given_off_less_taken_up": {"H2(g)": 4.1, "HCN(g)": 0.52, "Co(iPr-amd)2(g)": -0.34, "CH3CN(g)": 0.11}, "left_after_its_purge": {"Al*": 15, "C*": 11, "Al(iPr-amd)*": 1.8, "CN*": 0.38, "N*": 0.077}}, {"dose": "AlH3(N(CH3)3)", "gases_given_off_less_taken_up": {"H2(g)": 790000, "AlH3(N(CH3)3)(g)": -520000, "N(CH3)3(g)": 520000, "C2H4(g)": 1.8, "CH3CN(g)": 0.45, "HCN(g)": 0.35, "CH3CHCH2(g)": 0.0079}, "left_after_its_purge": {"Al*": 15, "C*": 7.1, "Al(iPr-amd)*": 1.6, "C2*": 0.28, "CHC*": 0.061, "AlH*": 0.052}}]}, "simulated_window_up_to_400_°C": {"rev-vdW-DF2": "none", "r²SCAN+rVV10": "none", "optB88-vdW": "none", "RPBE": "none", "agreement": "No functional has one.", "rev-vdW-DF2, if every adsorbate crowds every other": "none", "rev-vdW-DF2, if the steps whose tops weren't found have no barrier": "none"}}